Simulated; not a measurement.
{"series": "The ions of SiH₄₋ₙMeₙ, in the gas", "what_changes": "the number of H ligands that Me replaces, n", "about": "These values are gathered from the members' own records, and the series may have further members that aren't given here. A pair of members is compared in the methods that have both. The methods disagree on it if two put it in opposite orders, each by more than any stated margin, and it's otherwise too close to tell if one is within that margin. Signs are counted likewise. A percentage is null where the mean size is within the margin. Agreement between methods doesn't show that they're right.", "quantities": [{"quantity": "the vertical ionisation energy, in eV", "methods_and_checks": ["Single points in PySCF, in a triple-zeta basis with diffuse functions (quadruple zeta for CCSD(T)), on ωB97X-D3(BJ) structures, with a shared spin–orbit shift and, unless the value is vertical, zero-point energy. A member may never have been made. The check that follows covers only the members that are marked as within it. On 58 measured vertical ionisation energies of main-group molecules (all closed-shell, and mostly halides, hydrides and organics), ωB97M-V is off by a mean of 0.14 eV (1.3%), which passes the limit of 3% that was set beforehand, as do its trends."], "members": [{"member": "SiH4", "note": "It's within the check.", "ωB97M-V": 12.59, "PBE0-D3(BJ)": 12.42, "r²SCAN-D4": 12.29, "B2GP-PLYP-D3(BJ)": 12.68, "CCSD(T)": 12.81}, {"member": "SiH3Me", "ωB97M-V": 11.69, "PBE0-D3(BJ)": 11.53, "r²SCAN-D4": 11.45, "B2GP-PLYP-D3(BJ)": 11.65, "CCSD(T)": 11.76}, {"member": "SiH2Me2", "ωB97M-V": 11.11, "PBE0-D3(BJ)": 10.91, "r²SCAN-D4": 10.8, "B2GP-PLYP-D3(BJ)": 11.08, "CCSD(T)": 11.23}, {"member": "SiHMe3", "ωB97M-V": 10.73, "PBE0-D3(BJ)": 10.48, "r²SCAN-D4": 10.28, "B2GP-PLYP-D3(BJ)": 10.76, "CCSD(T)": 10.9}, {"member": "SiMe4", "ωB97M-V": 10.4, "PBE0-D3(BJ)": 10.12, "r²SCAN-D4": 9.9, "B2GP-PLYP-D3(BJ)": 10.42, "CCSD(T)": 10.64}], "agreement": {"margin": 0.05, "all methods": {"on_each_member's_sign": {"agree": 5, "disagree": 0}, "on_each_pair's_order": {"agree": 10, "disagree": 0}}, "PBE0-D3(BJ) against ωB97M-V": {"on_each_member's_sign": {"agree": 5, "disagree": 0}, "on_each_pair's_order": {"agree": 10, "disagree": 0}, "mean_difference": -0.212, "mean_absolute_difference_as_percent_of_the_mean_size": 1.9, "mean_absolute_difference_in_changes_between_members_as_percent_of_their_mean_size": 6.0}, "r²SCAN-D4 against ωB97M-V": {"on_each_member's_sign": {"agree": 5, "disagree": 0}, "on_each_pair's_order": {"agree": 10, "disagree": 0}, "mean_difference": -0.36, "mean_absolute_difference_as_percent_of_the_mean_size": 3.2, "mean_absolute_difference_in_changes_between_members_as_percent_of_their_mean_size": 12.5}, "B2GP-PLYP-D3(BJ) against ωB97M-V": {"on_each_member's_sign": {"agree": 5, "disagree": 0}, "on_each_pair's_order": {"agree": 10, "disagree": 0}, "mean_difference": 0.014, "mean_absolute_difference_as_percent_of_the_mean_size": 0.4, "mean_absolute_difference_in_changes_between_members_as_percent_of_their_mean_size": 6.0}, "CCSD(T) against ωB97M-V": {"on_each_member's_sign": {"agree": 5, "disagree": 0}, "on_each_pair's_order": {"agree": 10, "disagree": 0}, "mean_difference": 0.164, "mean_absolute_difference_as_percent_of_the_mean_size": 1.5, "mean_absolute_difference_in_changes_between_members_as_percent_of_their_mean_size": 8.2}}}, {"quantity": "the adiabatic ionisation energy, in eV", "methods_and_checks": ["Single points in PySCF, in a triple-zeta basis with diffuse functions (quadruple zeta for CCSD(T)), on ωB97X-D3(BJ) structures, with a shared spin–orbit shift and, unless the value is vertical, zero-point energy. A member may never have been made. Each ion has the lowest form that any start reached. Other isomers weren't searched for, and may lie lower. The check that follows covers only the members that are marked as within it. On 34 measured adiabatic ionisation energies of main-group molecules (mostly small hydrides, halides and alkyls, and none of Ga, In, Sn or Zn), ωB97M-V is off by a mean of 0.16 eV (1.6%), which passes the limit of 3% that was set beforehand, as do its trends."], "members": [{"member": "SiH4", "note": "SiH4⁺ has 1 new H–H contact at a bonding distance (0.79 Å). So this value isn't comparable with an intact ion's.", "ωB97M-V": 10.89, "PBE0-D3(BJ)": 10.78, "r²SCAN-D4": 10.77, "B2GP-PLYP-D3(BJ)": 10.85, "CCSD(T)": 10.97}, {"member": "SiH3Me", "ωB97M-V": 10.42, "PBE0-D3(BJ)": 10.33, "r²SCAN-D4": 10.27, "B2GP-PLYP-D3(BJ)": 10.35, "CCSD(T)": 10.47}, {"member": "SiH2Me2", "ωB97M-V": 9.98, "PBE0-D3(BJ)": 9.87, "r²SCAN-D4": 9.78, "B2GP-PLYP-D3(BJ)": 9.93, "CCSD(T)": 10.06}, {"member": "SiHMe3", "ωB97M-V": 9.62, "PBE0-D3(BJ)": 9.49, "r²SCAN-D4": 9.39, "B2GP-PLYP-D3(BJ)": 9.58, "CCSD(T)": 9.71}, {"member": "SiMe4", "ωB97M-V": 9.32, "PBE0-D3(BJ)": 9.18, "r²SCAN-D4": 9.07, "B2GP-PLYP-D3(BJ)": 9.29, "CCSD(T)": 9.43}], "agreement": {"margin": 0.05, "all methods": {"on_each_member's_sign": {"agree": 5, "disagree": 0}, "on_each_pair's_order": {"agree": 10, "disagree": 0}}, "PBE0-D3(BJ) against ωB97M-V": {"on_each_member's_sign": {"agree": 5, "disagree": 0}, "on_each_pair's_order": {"agree": 10, "disagree": 0}, "mean_difference": -0.116, "mean_absolute_difference_as_percent_of_the_mean_size": 1.2, "mean_absolute_difference_in_changes_between_members_as_percent_of_their_mean_size": 3.0}, "r²SCAN-D4 against ωB97M-V": {"on_each_member's_sign": {"agree": 5, "disagree": 0}, "on_each_pair's_order": {"agree": 10, "disagree": 0}, "mean_difference": -0.19, "mean_absolute_difference_as_percent_of_the_mean_size": 1.9, "mean_absolute_difference_in_changes_between_members_as_percent_of_their_mean_size": 8.6}, "B2GP-PLYP-D3(BJ) against ωB97M-V": {"on_each_member's_sign": {"agree": 5, "disagree": 0}, "on_each_pair's_order": {"agree": 10, "disagree": 0}, "mean_difference": -0.046, "mean_absolute_difference_as_percent_of_the_mean_size": 0.5, "mean_absolute_difference_in_changes_between_members_as_percent_of_their_mean_size": 2.3}, "CCSD(T) against ωB97M-V": {"on_each_member's_sign": {"agree": 5, "disagree": 0}, "on_each_pair's_order": {"agree": 10, "disagree": 0}, "mean_difference": 0.082, "mean_absolute_difference_as_percent_of_the_mean_size": 0.8, "mean_absolute_difference_in_changes_between_members_as_percent_of_their_mean_size": 3.3}}}, {"quantity": "the peak of the total cross section for ionisation by electrons, in Å²", "methods_and_checks": ["The binary-encounter-Bethe (BEB) model, on PySCF's Hartree–Fock orbitals with its threshold moved to DFT's ionisation energy, or on G₀W₀'s levels from ωB97X-D3(BJ). Both have core potentials beyond Ne. On 13 measured peak cross sections of main-group molecules (etchants, CO2 and halides of Si, Ga, Ge and Sn), BEB on Hartree–Fock's levels is off by a mean of 1.54 Å² (20.6%), and it misses the limits that were set beforehand (20% in values, 50% in their differences, and 85% of those with the right sign). On those 13, BEB on G₀W₀'s levels is off by 22.7%, and misses the limits too. On 7 more (alcohols, oxides of nitrogen and C2H2), which are too few to judge, the two are off by 12.5% and 20.6%, or 16.1% and 19.5% with a rough value for SiMe4."], "members": [{"member": "SiH4", "BEB on Hartree–Fock's levels": 5.17, "BEB on G₀W₀'s levels": 5.05}, {"member": "SiH3Me", "BEB on Hartree–Fock's levels": 7.31, "BEB on G₀W₀'s levels": 7.76}, {"member": "SiH2Me2", "BEB on Hartree–Fock's levels": 9.81, "BEB on G₀W₀'s levels": 10.6}, {"member": "SiHMe3", "BEB on Hartree–Fock's levels": 12.6, "BEB on G₀W₀'s levels": 13.5}, {"member": "SiMe4", "BEB on Hartree–Fock's levels": 15.5, "BEB on G₀W₀'s levels": 16.5}], "agreement": {"BEB on G₀W₀'s levels against BEB on Hartree–Fock's levels": {"on_each_member's_sign": {"agree": 5, "disagree": 0}, "on_each_pair's_order": {"agree": 10, "disagree": 0}, "mean_difference": 0.604, "mean_absolute_difference_as_percent_of_the_mean_size": 6.5, "mean_absolute_difference_in_changes_between_members_as_percent_of_their_mean_size": 10.4}}}, {"quantity": "the mean static electronic polarisability, in Å³", "methods_and_checks": ["ωB97M-V without its VV10 term, in PySCF, with all electrons in x2c-TZVPPall and diffuse functions. The polarisability is the electronic part alone, from the dipole in small static fields. The check that follows covers only the members that are marked as within it. On 16 measured polarisabilities (of hydrides, halides, three metallocenes and OsO4), ωB97M-V is off by a mean of 0.31 Å³ (3.6%), which passes the limit of 6% that was set beforehand, as do its trends."], "members": [{"member": "SiH4", "note": "It's within the check.", "ωB97M-V": 4.61}, {"member": "SiH3Me", "ωB97M-V": 6.38}, {"member": "SiH2Me2", "ωB97M-V": 8.13}, {"member": "SiHMe3", "ωB97M-V": 9.94}, {"member": "SiMe4", "ωB97M-V": 11.6}]}]}